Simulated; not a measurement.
{"formula": "K2Sc2UTe6", "space_group": "C2/m", "property": "Bader charges", "method": {"name": "r²SCAN+rVV10, with Bader's analysis of the density", "program": "our DFT code", "known_error": "In our tests on over 100 crystals, our DFT code's and VASP's mean charges of an element differed by 0.01 e in the median, and by about 0.3 e at most, in perchlorates, where our DFT code's match a calculation with all the electrons."}, "notes": ["A Bader charge is not an oxidation state: in a salt it's usually smaller, and in an alloy it also counts how the atoms share the space.", "Our own script averages the atoms' charges, and gives any maximum of the density on a bond between two like atoms of a non-metal or metalloid to those atoms.", "The values leave out spin–orbit coupling.", "The remaining notes are on the crystal's structure and ground state.", "A partly filled 5f shell has several states in r²SCAN, and a calculation can end in one that is up to 0.1 eV per atom above the lowest, with another gap and another ranking of the magnetic orders.", "The ground state's moments on uranium are the spins alone, without the orbital moments that spin–orbit coupling brings. The real moments on uranium, and their order, may be quite different, or they may vanish.", "Spin–orbit coupling, which is left out, splits the 5f bands of uranium, and may change the band gap markedly.", "With moments on an open 5f shell, the gap in r²SCAN+rVV10 was typically one to two thirds of HSE06's in our tests, both without spin–orbit coupling, which may narrow them.", "r²SCAN+rVV10 can choose the wrong magnetic order, or give one to a crystal that really has none."], "values": {"mean_charges_e": {"K": 0.8, "Sc": 1.71, "U": 1.8, "Te": -1.14}, "mean_basin_volumes_Å3": {"K": 22.9, "Sc": 12.0, "U": 22.6, "Te": 48.6}}, "structure": {"cell": {"a": 7.424, "b": 12.812, "c": 8.564, "beta": 106.11}, "sites": [["K", "4g", 0, 0.1628, 0], ["Sc", "4h", 0, 0.3327, 0.5], ["U", "2c", 0, 0, 0.5], ["Te", "4i", 0.2823, 0, 0.2965], ["Te", "8j", 0.2404, 0.1707, 0.7043]], "relaxed_in": "r²SCAN+rVV10", "starting_structure": "a calculated one from the Alexandria database"}, "ground_state": {"method": "r²SCAN+rVV10", "program": "our DFT code", "energy_above_hull_meV_per_atom": 27, "magnetic_order": "antiferromagnetic"}, "run_times": {"this_property": ["Our DFT code, r²SCAN+rVV10 single point with Bader charges (22 atoms, 64 k-points, spin-polarised): 11 min on 16 vCPUs (Intel Xeon)."]}}